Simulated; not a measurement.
{"formula": "Ba3SnO", "space_group": "Pm-3m", "property": "vacancy", "of": {"defect": "Ba vacancy", "charge": 0}, "method": {"name": "r²SCAN+rVV10 supercell, relaxed in a fixed cell", "program": "dft", "known_error": "In 25 pure metals the vacancy's energy was 0.3 eV from the measured one on average and up to 1.1 eV off; no alloy or metallic compound was checked, and of magnetic compounds only two oxides, whose O vacancies were 0.3 and 0.9 eV too high."}, "notes": ["It is in a supercell of 50 atoms that repeats every 12.2 Å.", "Its cell was run without spin, so no moment was looked for. The defect shifts the Fermi level of so small a cell, so the energy can lie 0.5 eV above a lone defect's.", "In the compound the chemical potential of Ba is at most its element's, and wherever it is lower, the vacancy costs less by as much.", "The values leave out spin–orbit coupling."], "caution": "The crystal's structure or ground state is in some doubt; see the notes after the results.", "structure": {"cell": {"a": 5.436}, "sites": [["Ba", "3c", 0, 0.5, 0.5], ["Sn", "1a", 0, 0, 0], ["O", "1b", 0.5, 0.5, 0.5]], "relaxed_in": "r²SCAN+rVV10", "starting_structure": "a measured one from the Crystallography Open Database"}, "values": {"formation_energy_with_its_atom_put_in_its_element_eV": 1.86, "the_same_with_no_atom_moved_eV": 3.21, "element_as": "bcc Ba (space group Im-3m)", "change_of_net_moment_muB": null}, "ground_state": {"method": "r²SCAN+rVV10", "program": "dft", "energy_above_hull_meV_per_atom": 0, "magnetic_order": "none"}, "notes_on_the_results": {"notes": ["Relaxing moves the nearest atoms: 2 O by 0.20 Å outwards on average.", "A learned potential (PET-OMat) gave DFT its first guess, and found no other low minimum by pushing the atoms around this vacancy. From the undistorted crystal, DFT reached the same energy.", "The remaining notes are on the crystal's structure and ground state.", "The ground state's bands, in r²SCAN+rVV10, touch or overlap only slightly, and that functional can close a real gap."]}, "run_times": {"this_property": ["The learned potential PET-OMat, relaxations of a supercell with a vacancy (49 atoms, 1 defect position): 35 s on 16 vCPUs (AMD EPYC).", "r²SCAN+rVV10 relaxation in a fixed cell, 3 runs (18 k-points): from 3.8 min (49 atoms, 4 steps) to 4.7 min (49 atoms, 6 steps) on 16 vCPUs (AMD EPYC), summing to 12 min.", "r²SCAN+rVV10 single point, 3 runs: from 17 s (5 atoms, 1,000 k-points) to 7.4 min (49 atoms, 100 k-points) on 16 vCPUs, summing to 9.3 min.", "r²SCAN+rVV10 single point (5 atoms, 180 k-points): 11 s on 4 vCPUs (AMD EPYC).", "Together these used 6.0 vCPU-hours.", "Its runs, timed or not, include those on the perfect crystal, but not any shared ones behind its element's energy."]}}